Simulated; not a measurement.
{"formula": "Zr2Mn2In", "space_group": "Cmmm", "property": "magnetic moments under pressure", "method": {"name": "r²SCAN, from cells of slightly less and more volume with the shape and atoms relaxed, at 0 K", "program": "dft", "known_error": "In our tests of r²SCAN on three strongly magnetic metals, the net moment's fall with pressure was within 12% of the measured one in two of them, but three times too small in YFe₂, and in 29 crystals whose d ln m/d ln V was 1 or more, another meta-GGA found no magnetic order in half, and typically differed by a factor of two in the rest."}, "notes": ["r²SCAN can give V, Cr or Mn moments that are too large, or that the real metal lacks, and may then make it far too soft. In one test, on ten metals in which a third or more of the atoms were of those elements and had at least 1 μB, three bulk moduli were 24 to 43% below the measured ones, and the rest within 18%.", "The remaining notes are on the crystal's structure and ground state.", "r²SCAN can give a metal moments that are too large, or that the real one lacks, and can choose the wrong order.", "r²SCAN's large moments on Mn made several metals' volumes over 5% too large in our tests."], "caution": "The crystal's structure or ground state is in some doubt; see the notes after the results.", "values": {"log_moment_slope_with_log_volume": 0.66, "hydrostatic_bulk_modulus_GPa": 86.3}, "structure": {"cell": {"a": 4.567, "b": 14, "c": 3.078}, "sites": [["Zr", "4i", 0, 0.1208, 0], ["Mn", "4j", 0, 0.2984, 0.5], ["In", "2c", 0.5, 0, 0.5]], "relaxed_in": "r²SCAN", "starting_structure": "a calculated one from the Alexandria database"}, "ground_state": {"method": "r²SCAN", "program": "dft", "energy_above_hull_meV_per_atom": 129, "magnetic_order": "ferromagnetic", "kind_of_order_is_decided_in_this_method": false}, "notes_on_the_results": {"notes": ["With 2% less and more volume (steps of 0.02 in ln V), and the shape and atoms relaxed, in the same magnetic order, the pressure changes by +1.78 and −1.67 GPa, which is a bulk modulus of 86.3 GPa. Each 1% of volume changes a by 0.31%, b by 0.28% and c by 0.40%.", "The integral of the spin density's size, which is 1.72 μB per atom, changes by −1.38% when squeezed and by +1.28% when stretched, so d ln m/d ln V is 0.66. The net moment changes by −0.113 and +0.101 μB per formula unit.", "The remaining notes are on the crystal's structure and ground state.", "The crystal's relaxation moved far from the starting structure.", "Another structure of this formula, one built by analogy with a form of Zr₂Ni₂In, in space group P4/mbm, lies 61 meV per atom below the crystal.", "The magnetic order is undecided, since the lowest states are too close to rank with confidence."]}, "run_times": {"this_property": ["r²SCAN relaxation in a fixed cell, 8 runs (5 atoms, 936 k-points, spin-polarised): from 10 s (1 step) to 29 s (3 steps) on 16 vCPUs, summing to 2.1 min."]}}